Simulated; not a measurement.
{"formula": "NaMg4Os2H13", "space_group": "P6_3/mmc", "property": "electric field gradients and quadrupole couplings", "method": {"name": "r²SCAN", "program": "dft", "known_error": "These runs use's own PAW data, which differ from the ground state's."}, "notes": ["The gradients are for atoms at rest. Vzz is the tensor's principal value of largest size. A coupling is the size of eQVzz/h, for the isotope's tabulated quadrupole moment Q (Stone, IAEA, INDC(NDS)-0833, 2021). A site's number counts its element's sites in the structure's order.", "Spin–orbit coupling is left out, which can move the gradients at and beside Os. In our tests it moved some heavy elements' by next to nothing, and Bi's in Bi₂Se₃ by over half.", "We haven't compared a gradient at Os with measurement, so the known error doesn't cover it.", "Our tests had no ²H.", "The remaining notes are on the crystal's structure and ground state.", "The gap in r²SCAN is typically 20 to 30% too narrow, by our tests.", "With spin–orbit coupling a gap in r²SCAN is usually too narrow, so it needn't be nearer the real one than the gap without."], "values": {"sites": {"Na": {"Vzz_1e21_V_per_m2": -2.69, "asymmetry": 0.0, "isotope": "23Na", "quadrupole_coupling_size_MHz": 6.78, "highest_NQR_line_MHz": 3.39}, "Mg1": {"Vzz_1e21_V_per_m2": 0.49, "asymmetry": 0.0, "isotope": "25Mg", "quadrupole_coupling_size_MHz": 2.37, "highest_NQR_line_MHz": 0.712}, "Mg2": {"Vzz_1e21_V_per_m2": 0.03, "asymmetry": 0.0, "isotope": "25Mg", "quadrupole_coupling_size_MHz": 0.143, "highest_NQR_line_MHz": 0.043}, "Os": {"Vzz_1e21_V_per_m2": 1.67, "asymmetry": 0.0, "Vzz_axis": "along c", "isotope": "189Os", "quadrupole_coupling_size_MHz": 34.7, "highest_NQR_line_MHz": 17.4}, "H1": {"Vzz_1e21_V_per_m2": 0.48, "asymmetry": 0.0, "isotope": "2H", "quadrupole_coupling_size_MHz": 0.033, "highest_NQR_line_MHz": 0.025}, "H2": {"Vzz_1e21_V_per_m2": 1.15, "asymmetry": 0.02, "isotope": "2H", "quadrupole_coupling_size_MHz": 0.08, "highest_NQR_line_MHz": 0.06}, "H3": {"Vzz_1e21_V_per_m2": 1.09, "asymmetry": 0.01, "isotope": "2H", "quadrupole_coupling_size_MHz": 0.075, "highest_NQR_line_MHz": 0.057}}}, "structure": {"cell": {"a": 4.679, "c": 19.351}, "sites": [["Na", "2c", "1/3", "2/3", 0.25], ["Mg", "4e", 0, 0, 0.1445], ["Mg", "4f", "1/3", "2/3", 0.5494], ["Os", "4f", "1/3", "2/3", 0.0991], ["H", "2b", 0, 0, 0.25], ["H", "12k", 0.164, 0.328, 0.0489], ["H", "12k", 0.4984, 0.9968, 0.6512]], "relaxed_in": "r²SCAN", "starting_structure": "a guess, made by putting other elements into another crystal's structure, and relaxing or resizing it with learned potentials"}, "ground_state": {"method": "r²SCAN", "program": "dft", "energy_above_hull_meV_per_atom": 0, "magnetic_order": "none"}, "notes_on_the_results": {"notes": ["By Löwdin's projections in the DFT code, Os's d orbitals hold 7.65 electrons, and dxy + dx²−y² − (dxz + dyz)/2 − dz² is +0.01, with z along the axis of Vzz. These counts move charge from anions to cations, so they compare only between sites with like neighbours, and to about 0.03 electron. A positive imbalance makes Vzz more positive, but uneven p orbitals, which aren't counted, often outweigh it."]}, "run_times": {"this_property": ["r²SCAN single point with electric field gradients (40 atoms, 128 k-points): 48 s on 4 vCPUs (Intel Xeon).", "r²SCAN single point (40 atoms, 128 k-points): 5 s on 16 vCPUs (AMD EPYC).", "Together these used 4.5 vCPU-minutes."]}}